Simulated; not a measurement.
{"formula": "BaMnP2O7", "space_group": "P2_1/c", "property": "effective masses", "method": {"name": "r²SCAN+U without spin–orbit coupling or phonons, as the bare bands' conductivity masses, averaged over each edge's carriers at 300 K", "program": "The DFT code and BoltzTraP2 26.3.1"}, "notes": ["A carrier's mass is the harmonic mean over directions.", "The distance to the next band is the least at one k-point, among the states within 0.1 eV of the edge.", "The moments are held in their order, which a real crystal may have lost at 300 K. Another order, even of nearly the same energy, can halve or double a heavy mass.", "Values are capped at 50 mₑ. A heavier mass is only rough, and the interpolation's noise can make it far too light.", "These masses can depend strongly on the U, and with the same U two codes differed by a quarter in one of our tests. Real carriers in such a crystal may hop as small polarons, which are left out.", "The remaining notes are on the crystal's structure and ground state.", "In our tests on oxides of divalent Mn or Ni, the gap in r²SCAN with a U was mostly too narrow, by up to 1.8 eV.", "r²SCAN+U can choose the wrong magnetic order, or give one to a crystal that really has none."], "caution": "Some of these results are doubtful; see the notes after them.", "structure": {"cell": {"a": 5.579, "b": 8.593, "c": 14.042, "beta": 112.97}, "sites": [["Ba", "4e", 0.0594, 0.1417, 0.2799], ["Mn", "4e", 0.4268, 0.1583, 0.6081], ["P", "4e", 0.2054, 0.693, 0.0184], ["P", "4e", 0.4138, 0.55, 0.6624], ["O", "4e", 0.0624, 0.1675, 0.4795], ["O", "4e", 0.2116, 0.6789, 0.9111], ["O", "4e", 0.2838, 0.6276, 0.5494], ["O", "4e", 0.2967, 0.0816, 0.796], ["O", "4e", 0.2898, 0.6254, 0.7312], ["O", "4e", 0.3431, 0.1211, 0.1479], ["O", "4e", 0.4132, 0.5925, 0.0985]], "relaxed_in": "r²SCAN+U (U = 1.7 eV on Mn)", "starting_structure": "a calculated one from the Materials Project"}, "values": {"electron_mass_mₑ": 0.63, "electron_masses_by_direction_mₑ": {"at 5° from [10−1]": 0.58, "at 23° from the normal to the bc plane": 0.64, "along b": 0.67}, "electron_density_of_states_mass_mₑ": 0.61, "effective_density_of_conduction_states_at_300_K_per_cm3": 1.2e+19, "distance_to_the_next_conduction_band_of_its_spin_eV": 0.4, "hole_mass_mₑ": "over 50", "hole_masses_by_direction_mₑ": {"along b": 42, "at 28° from [101]": "over 50", "at 21° from [10−1]": "over 50"}, "hole_density_of_states_mass_mₑ": 26, "effective_density_of_valence_states_at_300_K_per_cm3": 3.3e+21, "distance_to_the_next_valence_band_of_its_spin_eV": 0.0}, "ground_state": {"method": "r²SCAN+U", "program": "dft", "energy_above_hull_meV_per_atom": 0, "magnetic_order": "antiferromagnetic"}, "notes_on_the_results": {"notes": ["Holes: 41.7 mₑ along b, 560 at 28° from [101] and 880 at 21° from [10−1], with a harmonic mean of 110. Their density-of-states mass, with all bands and valleys, is 25.7 mₑ. Two bands of one spin meet at the edge.", "The magnetic cell is twice as large as the crystal's primitive cell. That folds the bands, so the next band can be the same one, brought from another wavevector."], "on_the_method": {"known_error": "We have no test on magnets or on bands as narrow as its holes', whose masses depend strongly on the functional and the U, and whose real carriers often hop as small polarons."}}, "run_times": {"this_property": ["r²SCAN+U single point with band energies, 8 runs (88 atoms, 36 k-points, spin-polarised): from 92 s (bands at 18 k-points) to 8.9 min (bands at 160 k-points) on 16 vCPUs (AMD EPYC), summing to 49 min.", "BoltzTraP2, band interpolation and Boltzmann transport (88 atoms, 12 bands, 257 irreducible k-points): 7 s on 4 vCPUs (Intel Xeon).", "Together these used 13 vCPU-hours."]}}